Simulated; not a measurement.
{"material": "amorphous Y₂O₃", "defect": "Yb in place of Y", "method": "These results are calculated by density functional theory, in the hybrid HSE06 unless a key names another functional. The film is modelled by 6 periodic cells, with no surface, which were chosen from 12 for a low energy and a wide gap. First the learned potential PET-MAD-S 1.6 quenched them from the melt at about 600 K/ps, with springs to keep hot anions from pairing. r²SCAN then aged each by keeping whichever of over 100 local disturbances lowered it, and r²SCAN+rVV10 relaxed it to zero stress. Plain r²SCAN then relaxed its atoms once more. Each site is a random Y atom of a cell. The film only relaxes about the defect, and isn't melted or annealed with it, so an impurity that was there during growth may be bonded otherwise. Our plane-wave PAW DFT code relaxed each charge at fixed volume and spin, first in r²SCAN (500 eV) from distorted starts and from the neighbouring charges' structures, and then in HSE06 (450 eV) from the best of those, at the k-point (¼, ¼, ¼), with Γ too for the band edges. Spin–orbit coupling and zero-point motion are left out. Charged cells have Kumagai and Oba's correction, and vertical levels that of Gake et al., both in our own code, with the film's dielectric constants from perturbation theory in r²SCAN, at Γ in one to three of its cells.", "known_error": "In our tests, mostly on vacancies, H and main-group guests in oxides and nitrides, a site's thermodynamic level in HSE06 moved by 0.05 eV in VASP at the same structures (root mean square), by 0.2 in a cell four times as large, and by 0.2 with 60% more starts, which moved a mean of six sites by 0.1. Most hardly moved, and a few by 1 eV or more. Those starts moved HSE06's vertical levels by 0.4 eV, and formation energies in both HSE06 and r²SCAN by 0.2, apart from two sites in Si₃N₄. Where we compared them, HSE06's gaps of such cells lay from about 1.5 eV under measured ones (SiO₂ and AlN) to about 1 over (Nb₂O₅), so whether a level near an edge is in a real film's gap isn't settled.", "check_against_measurements": "In HSE06, eleven vertical levels in amorphous oxides were 0.9 eV from measured absorption, photoemission and detrapping energies (root mean square), which misses our bar of 0.6, though an absorption also has the attraction that these leave out. The error in a change was 1.2 eV, against 2.1 for predicting none. HSE06's thermodynamic levels in two silicate glasses failed against redox potentials in melts: under 80% of pairs were in order, and changes were worse than predicting none. A melt compensates each charge and these cells don't, and the errors follow the defect's charge, by about 1 eV for each unit.", "warnings": ["Where a relaxed state has an unpaired hole on the film's anions, its spin was only tried parallel to the 4f shell's."], "definitions": "A level is the Fermi level at which two relaxed charges are equal in energy, whatever barrier lies between them. A vertical level keeps the atoms of its first charge, and has no attraction between electron and hole. Each method's edges are its own highest filled and lowest empty levels of the same cell with nothing added. They can be tail states, and they and the film's own traps can lie on the miscoordinated atoms that a fast quench leaves. U is the level at which a charge gains an electron less that at which it loses one. It is given only at sites where every carrier is on or beside the defect, and the spin on the Yb changes in both steps with no bond between anions made or broken, so its mean needn't be the difference of the mean levels. A carrier counts as spread if under about half of it lies in a sphere of 15 atoms' volume. So small a cell can't hold a shallow, hydrogen-like state. A state with no unpaired electron is spin-restricted. Each method has its own state of each charge, which is the lowest that it found, except that one with a spread carrier has to be 0.7 eV lower to count, and one with a carrier trapped elsewhere 0.5 eV. Charges that weren't tried can be lower, as the film itself can trap further carriers. A bond is any contact within 0.45 Å of the covalent radii's sum that no third atom bridges at over 80°. Formation energies have the Fermi level at the method's own valence edge, and exchange atoms with fcc Yb and hcp Y. They leave out what the glass itself gained, where undoing the defect shows a gain. If the Yb held all the change, its formal valence would be the charge plus 3.", "charges_tried": ["+1", "0", "−1"], "sites": 6, "levels": [{"charges": "+1/0", "above_valence_edge_in_hse06_ev": {"mean": 0.64, "standard_deviation": 0.26, "sites": 6}, "below_conduction_edge_in_hse06_ev": {"mean": 4.56, "standard_deviation": 0.35, "sites": 6}, "above_valence_edge_by_site_in_hse06_ev": [0.53, 0.34, 0.44, 0.88, 0.62, 1.0], "above_valence_edge_where_all_carriers_are_on_or_beside_the_defect_in_hse06_ev": {"mean": 0.44, "standard_deviation": 0.1, "sites": 3}, "above_valence_edge_in_r2scan_ev": {"mean": 0.12, "standard_deviation": 0.11, "sites": 6}, "notes_on_hse06": ["At 3 of the 6 sites the spin changes on the atoms beside the Yb, and hardly on the Yb itself.", "At 3 of the 6 sites a carrier lies mainly on the film's atoms beyond the defect's first neighbours at charge +1, in a trap that the film has anyway or that the defect made."]}, {"charges": "0/−1", "above_valence_edge_in_hse06_ev": {"mean": 4.44, "standard_deviation": 0.18, "sites": 6}, "below_conduction_edge_in_hse06_ev": {"mean": 0.75, "standard_deviation": 0.18, "sites": 6}, "above_valence_edge_by_site_in_hse06_ev": [4.56, 4.21, 4.66, 4.55, 4.45, 4.24], "above_valence_edge_in_r2scan_ev": {"mean": 3.13, "standard_deviation": 0.19, "sites": 6}}], "vertical_levels": [{"from_charge": "+1", "to_charge": "0", "above_valence_edge_in_hse06_ev": {"mean": 2.06, "standard_deviation": 0.2, "sites": 3}, "below_conduction_edge_in_hse06_ev": {"mean": 3.25, "standard_deviation": 0.11, "sites": 3}, "above_valence_edge_by_site_in_hse06_ev": [2.28, 1.91, 1.99, null, null, null], "notes_on_hse06": ["At 3 of the 6 sites there is no value, as a carrier lay away from the defect, the orbital nearest the gap wasn't the defect's, the changed state wasn't found on it, or a calculation failed. The mean leaves such sites out."]}, {"from_charge": "0", "to_charge": "−1", "above_valence_edge_in_hse06_ev": {"mean": 5.54, "standard_deviation": 0.19, "sites": 6}, "below_conduction_edge_in_hse06_ev": {"mean": -0.34, "standard_deviation": 0.19, "sites": 6}, "above_valence_edge_by_site_in_hse06_ev": [5.65, 5.3, 5.76, 5.65, 5.57, 5.33], "notes_on_hse06": ["At all 6 sites it lies within the conduction band."]}, {"from_charge": "−1", "to_charge": "0", "above_valence_edge_in_hse06_ev": {"mean": 3.24, "standard_deviation": 0.17, "sites": 6}, "below_conduction_edge_in_hse06_ev": {"mean": 1.96, "standard_deviation": 0.17, "sites": 6}, "above_valence_edge_by_site_in_hse06_ev": [3.37, 3.01, 3.42, 3.33, 3.24, 3.05]}], "states_in_hse06": [{"charge": "+1", "sites_by_where_its_carriers_lie": {"on or beside the defect": 3, "some trapped elsewhere in the film": 3}, "sites_where_it_is_the_lowest_of_the_charges_tried_somewhere_in_the_gap": 6, "sites_by_unpaired_electrons": {"2": 6}, "sites_by_element_with_most_spin": {"Yb": 6}, "sites_where_a_start_failed_so_that_the_lowest_state_may_be_missed": 1, "the_guests_spin_and_bonds_are_of": "the 3 of these sites with no carrier elsewhere", "spin_on_the_added_Yb_where_the_state_has_unpaired_electrons": {"mean": 0.98, "standard_deviation": 0.0, "sites": 3}, "bonds_of_the_added_Yb": {"O": {"mean_number": 6.0, "mean_length_angstrom": 2.24}}, "formation_energy_in_r2scan_ev": {"mean": 0.89, "standard_deviation": 0.1, "sites": 6}}, {"charge": "0", "sites_by_where_its_carriers_lie": {"on or beside the defect": 6}, "sites_where_it_is_the_lowest_of_the_charges_tried_somewhere_in_the_gap": 6, "sites_by_unpaired_electrons": {"1": 6}, "sites_by_element_with_most_spin": {"Yb": 6}, "spin_on_the_added_Yb_where_the_state_has_unpaired_electrons": {"mean": 0.98, "standard_deviation": 0.0, "sites": 6}, "bonds_of_the_added_Yb": {"O": {"mean_number": 6.0, "mean_length_angstrom": 2.27}}, "formation_energy_in_r2scan_ev": {"mean": 1.01, "standard_deviation": 0.04, "sites": 6}}, {"charge": "−1", "sites_by_where_its_carriers_lie": {"on or beside the defect": 6}, "sites_where_it_is_the_lowest_of_the_charges_tried_somewhere_in_the_gap": 6, "sites_by_unpaired_electrons": {"0": 6}, "bonds_of_the_added_Yb": {"O": {"mean_number": 6.0, "mean_length_angstrom": 2.4}}, "formation_energy_in_r2scan_ev": {"mean": 4.13, "standard_deviation": 0.2, "sites": 6}}], "film": {"cells": 6, "atoms_in_a_cell": {"O": 63, "Y": 42}, "atoms_of_all_its_cells_by_number_of_bonds_in_r2scan": {"O": {"3": 35, "4": 296, "5": 45, "6": 2}, "Y": {"5": 39, "6": 160, "7": 53}}, "density_in_r2scan_rvv10_g_per_cm3": 5.09, "static_dielectric_constant_in_r2scan": 17.94, "electronic_dielectric_constant_in_r2scan": 3.91, "gap_in_hse06_ev": 5.2, "gap_in_r2scan_ev": 4.19, "cells_found_to_trap_one_hole_stably_with_nothing_added_in_hse06": "6 of 6", "level_of_that_hole_above_valence_edge_in_hse06_ev": {"mean": 0.88, "standard_deviation": 0.12, "sites": 6}, "cells_found_to_trap_one_electron_stably_with_nothing_added_in_hse06": "6 of 6", "level_of_that_electron_above_valence_edge_in_hse06_ev": {"mean": 4.74, "standard_deviation": 0.13, "sites": 6}}, "run_times": ["a batch of r²SCAN relaxations in our DFT code, 57 runs (105 atoms): 16 to 15,011 s each on 16 vCPUs (AMD EPYC, Intel Xeon).", "a batch of r²SCAN single points in our DFT code, 6 runs (105 atoms): 10 to 14 s each on 16 vCPUs (AMD EPYC).", "a batch of HSE06 relaxations in our DFT code, 44 runs (105 atoms): 70 to 47,252 s each on 16 vCPUs (AMD EPYC, Intel Xeon).", "a batch of HSE06 single points in our DFT code, 12 runs (105 atoms): 34 to 20,518 s each on 16 vCPUs (AMD EPYC).", "a step, with no result as it passed its time limit, 6 runs: 54,004 s each on 16 vCPUs (AMD EPYC)."]}